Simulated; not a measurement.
{"formula": "Ca2PdCu3Sb4", "space_group": "P-4m2", "property": "plasma frequency and Fermi velocity", "method": {"name": "r²SCAN", "program": "The DFT code and BoltzTraP2 26.3.1", "known_error": "In our tests on 28 metals, its plasma frequencies missed the measured ones by 13% in the median and were mostly too high, most of all in the magnets Fe and FeSn, at 1.7 and 2.6 times the measured."}, "notes": ["BoltzTraP2 interpolated the bands from 1560 irreducible k-points. The sums over the Fermi surface are at 300 K, without spin–orbit coupling. The plasma frequency is Drude's, unscreened. All electrons are taken to have one mean free path λ, which isn't calculated. Correlations that make electrons heavier are left out."], "structure": {"cell": {"a": 4.492, "c": 10.805}, "sites": [["Ca", "2g", 0, 0.5, 0.2302], ["Pd", "1a", 0, 0, 0], ["Cu", "1b", 0.5, 0.5, 0], ["Cu", "2g", 0, 0.5, 0.6342], ["Sb", "1c", 0.5, 0.5, 0.5], ["Sb", "1d", 0, 0, 0.5], ["Sb", "2g", 0, 0.5, 0.8664]], "relaxed_in": "r²SCAN", "starting_structure": "a calculated one from the Alexandria database"}, "values": {"plasma_frequency_eV": 3.98, "rms_fermi_velocity_1e5_m_per_s": 6.21, "resistivity_times_mean_free_path_1e-16_ohm_m2": 21.5, "lowest_plasma_frequency_eV": 3.42, "highest_plasma_frequency_eV": 4.24, "resistivity_times_mean_free_path_along_best_axis_1e-16_ohm_m2": 19.5, "resistivity_times_mean_free_path_along_worst_axis_1e-16_ohm_m2": 27.0}, "ground_state": {"method": "r²SCAN", "program": "dft", "energy_above_hull_meV_per_atom": 82, "magnetic_order": "none"}, "notes_on_the_results": {"notes": ["The plasma frequency is 4.24 eV in the ab plane and 3.42 along c, with a root mean square of 3.98. On their own k-mesh, these sums have 0.34 states per eV and atom at the Fermi level.", "The resistivity times λ is 19.5 × 10⁻¹⁶ Ω m² in the ab plane and 27.0 along c, with a harmonic mean of 21.5."]}, "run_times": {"this_property": ["r²SCAN single point with band energies (10 atoms, 196 k-points, bands at 50 k-points): 18 s on 4 vCPUs (AMD EPYC).", "r²SCAN single point with band energies, 9 runs (10 atoms, 196 k-points): from 12 s (bands at 105 k-points) to 40 s (bands at 320 k-points) on 16 vCPUs (AMD EPYC), summing to 4.3 min.", "BoltzTraP2, band interpolation and Boltzmann transport, 5 runs (10 atoms, 6 bands): from 6 s (50 irreducible k-points) to 23 s (1,560 irreducible k-points) on 4 vCPUs (Intel Xeon), summing to 57 s.", "Together these used 75 vCPU-minutes."]}}